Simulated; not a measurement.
{"material": "amorphous Hf₅₀Al₂₉La₂₁ oxynitride with 11% N", "family": "amorphous high-κ oxides", "design": {"base": "Hf", "second": "La", "second_percent": 21, "third": "Al", "third_percent": 29, "fourth": null, "fourth_percent": 0, "nitrogen": 11}, "nominal_atomic_percent": {"Al": 10.91, "Hf": 18.81, "La": 7.9, "N": 6.86, "O": 55.53}, "method": "One cell of this glass, which learned potentials quenched from the melt and DFT then relaxed. One cell's values scatter about the glass's. Springs kept the hot anions from pairing. So fast a quench leaves more disorder than a real glass has, and the composition may really crystallise or unmix. VASP then calculated the cells in r²SCAN+rVV10 at one k-point, without spin. A cell counts as relaxed if no force is over 0.15 eV/Å. A learned potential proposes how the ions follow a strain or a field, and directions in which it slides are pinned. That can leave one cell's modulus a fifth too high. The moduli are Voigt's averages, an upper bound. Neighbours are counted within 1.32 times the cation's usual distance to its three nearest anions, and their means are over the cations. The mean bond length averages each kind of bond's median. The formation energy is from the elements' crystals and molecules, whose runs had their own cutoff and k-meshes, with no correction. The electrons' responses are plain r²SCAN's. The spectrum is of independent electrons on a finer mesh, with the empty bands raised by HSE06's shift. Tauc's line is fitted where α is 30,000 to 200,000 per cm, and no gap is given where it ends well below the cells' lowest transitions. The index is at 633 nm, from ε∞ in a finite field, with that spectrum's dispersion.", "check_against_measurements": {"summary": "Against measurements on dense films and bulk glasses of oxides and oxynitrides, this method's mean error, and its root-mean-square error in a change, were: density 1% low and 5% (45 cases); Young's modulus 18% low and 21% (29 cases); index 1% high and 3% (34 cases); dielectric constant κ 3% low and 37% (76 cases); Tauc gap 13% low and 23% (31 cases, and 1 with no value). Over amorphous materials of all sorts, they were 1% high and 2% for 50 bond lengths, and 1% high and 13% for 53 coordination numbers. No formation energy or thermal conductivity was compared.", "properties": {"density": {"bar": "met", "least_change_taken_as_resolved": "12%"}, "Young's modulus": {"bar": "missed, with an error in a change of 21% (23% among films), against a bar of 11% and 64% for predicting no change", "least_change_taken_as_resolved": "26%"}, "refractive index": {"bar": "missed, with an error in a change of 4.1% among films, against a bar of 3.5% and 19% for predicting no change", "least_change_taken_as_resolved": "7%"}, "dielectric constant κ": {"bar": "missed, with an error in a change of 37% (45% among films), against a bar of 15% and 90% for predicting no change", "least_change_taken_as_resolved": "57%"}, "Tauc gap": {"bar": "missed, with an error in a change of 23%, against a bar of 9% and 39% for predicting no change", "least_change_taken_as_resolved": "26%"}, "mean bond length": {"bar": "missed, with an error in a change of 2.7% among films, against a bar of 2% and 22% for predicting no change", "least_change_taken_as_resolved": "4%"}, "mean coordination number": {"bar": "missed, with an error in a change of 13% (15% among films), against a bar of 10% and 69% for predicting no change", "least_change_taken_as_resolved": "17%"}}}, "atoms_in_the_cell": {"Al": 11, "Hf": 19, "La": 8, "N": 7, "O": 56}, "density_g_per_cm3": 7.365, "youngs_modulus_gpa": 142.217, "mean_coordination": 5.974, "mean_bond_length_angstrom": 2.169, "formation_energy_ev_per_atom": -3.37, "static_dielectric_constant": 18.42, "refractive_index": 2.074, "tauc_gap_ev": 4.055, "bulk_modulus_gpa": 138.19, "shear_modulus_gpa": 53.526, "electronic_dielectric_constant": 4.153, "hse06_gap_between_levels_at_gamma_ev": 4.255, "failures": [], "structure_from_the_learned_potential": {"cubic_cell_side_angstrom": 10.943, "positions_angstrom": {"Al": [[6.745, 8.866, 9.034], [0.111, 7.285, 4.323], [0.781, 9.943, 6.337], [10.509, 4.446, 8.499], [6.479, 0.843, 9.654], [4.606, 2.344, 7.601], [2.651, 4.269, 8.956], [10.82, 10.471, 0.627], [2.505, 0.074, 2.272], [0.0, 10.523, 3.635], [9.655, 7.505, 10.626]], "Hf": [[8.37, 8.774, 2.725], [6.875, 6.703, 0.704], [4.349, 7.248, 9.381], [10.656, 5.525, 1.865], [0.915, 2.296, 0.098], [10.129, 2.137, 5.626], [8.564, 3.46, 10.736], [5.214, 9.086, 2.99], [8.812, 2.175, 2.588], [4.635, 6.027, 3.119], [5.831, 0.908, 1.74], [7.423, 2.842, 7.589], [1.974, 7.933, 1.178], [2.454, 3.325, 2.849], [5.293, 2.752, 4.129], [7.962, 6.004, 8.366], [2.583, 1.39, 5.364], [9.03, 8.654, 6.069], [3.992, 8.427, 6.449]], "La": [[6.527, 0.076, 5.849], [9.388, 10.937, 8.79], [4.972, 3.743, 0.068], [1.582, 4.843, 5.747], [8.277, 5.368, 4.574], [1.021, 7.447, 8.414], [3.345, 10.722, 9.158], [5.064, 5.175, 6.574]], "N": [[5.357, 5.561, 1.33], [8.883, 7.116, 1.358], [8.626, 1.383, 6.764], [4.42, 2.662, 2.283], [9.265, 4.002, 1.679], [6.808, 10.083, 2.162], [4.939, 9.025, 8.174]], "O": [[5.7, 0.905, 8.082], [7.719, 9.386, 7.437], [10.55, 3.402, 9.976], [4.376, 0.922, 4.659], [5.046, 9.367, 4.945], [5.654, 3.377, 8.681], [3.733, 7.817, 2.234], [10.248, 9.193, 10.445], [5.79, 2.609, 6.213], [9.972, 0.99, 3.865], [8.937, 3.216, 4.377], [5.999, 6.483, 8.31], [3.619, 5.409, 9.868], [1.228, 5.065, 8.348], [4.153, 10.598, 2.076], [10.072, 1.247, 0.964], [9.259, 7.543, 4.227], [3.274, 6.856, 7.576], [10.747, 5.481, 3.889], [7.349, 4.693, 6.679], [2.714, 8.321, 10.116], [8.723, 4.105, 8.599], [5.745, 8.042, 10.612], [1.937, 1.6, 1.715], [7.895, 1.901, 9.444], [1.773, 10.905, 3.868], [8.642, 6.829, 6.661], [5.872, 4.738, 4.216], [9.974, 6.222, 9.129], [8.027, 7.659, 9.656], [10.633, 3.763, 6.78], [0.817, 0.453, 10.129], [6.506, 7.458, 2.876], [10.922, 9.279, 4.9], [2.565, 2.848, 9.993], [5.119, 0.994, 10.734], [8.034, 9.662, 4.651], [7.318, 2.224, 0.985], [10.078, 9.83, 2.243], [2.818, 5.241, 3.251], [1.539, 9.888, 1.29], [4.357, 6.867, 5.115], [0.891, 7.476, 2.767], [2.321, 9.449, 6.957], [7.345, 10.315, 9.85], [10.513, 9.286, 7.436], [0.758, 7.003, 5.954], [3.379, 3.756, 7.446], [6.906, 1.659, 3.473], [3.428, 3.284, 4.896], [0.697, 0.738, 6.253], [1.165, 2.714, 4.442], [7.382, 5.066, 10.484], [3.259, 1.188, 7.276], [1.128, 4.057, 1.435], [0.509, 6.797, 0.27]]}}, "structure_relaxed_by_dft": {"cubic_cell_side_angstrom": 10.931, "positions_angstrom": {"Al": [[6.734, 8.848, 9.013], [0.106, 7.287, 4.313], [0.774, 9.936, 6.332], [10.492, 4.435, 8.482], [6.474, 0.821, 9.641], [4.604, 2.34, 7.588], [2.642, 4.249, 8.939], [10.831, 10.443, 0.617], [2.509, 0.067, 2.285], [0.005, 10.507, 3.62], [9.65, 7.49, 10.618]], "Hf": [[8.359, 8.767, 2.743], [6.883, 6.714, 0.702], [4.339, 7.254, 9.377], [10.642, 5.531, 1.854], [0.908, 2.303, 0.111], [10.13, 2.148, 5.595], [8.558, 3.452, 10.712], [5.212, 9.068, 2.988], [8.793, 2.169, 2.582], [4.615, 6.025, 3.118], [5.81, 0.913, 1.732], [7.399, 2.81, 7.591], [1.98, 7.917, 1.176], [2.439, 3.312, 2.843], [5.288, 2.767, 4.123], [7.94, 5.978, 8.373], [2.578, 1.391, 5.379], [9.034, 8.639, 6.084], [3.979, 8.437, 6.456]], "La": [[6.527, 0.073, 5.813], [9.38, 0.003, 8.793], [4.984, 3.757, 0.058], [1.584, 4.86, 5.741], [8.263, 5.367, 4.607], [1.017, 7.437, 8.423], [3.262, 10.745, 9.209], [5.051, 5.178, 6.584]], "N": [[5.355, 5.573, 1.317], [8.907, 7.082, 1.371], [8.635, 1.38, 6.767], [4.399, 2.648, 2.273], [9.279, 3.977, 1.658], [6.801, 10.079, 2.191], [4.931, 9.031, 8.164]], "O": [[5.793, 0.958, 8.034], [7.713, 9.365, 7.434], [10.545, 3.373, 9.939], [4.366, 0.923, 4.665], [5.045, 9.349, 4.95], [5.624, 3.391, 8.669], [3.73, 7.808, 2.23], [10.266, 9.166, 10.413], [5.767, 2.632, 6.191], [9.978, 0.996, 3.838], [8.92, 3.216, 4.354], [5.99, 6.501, 8.315], [3.606, 5.404, 9.84], [1.224, 5.054, 8.335], [4.157, 10.584, 2.084], [10.072, 1.224, 0.923], [9.245, 7.53, 4.234], [3.268, 6.849, 7.569], [10.739, 5.479, 3.877], [7.327, 4.683, 6.697], [2.694, 8.329, 10.098], [8.709, 4.08, 8.591], [5.73, 8.049, 10.605], [1.921, 1.587, 1.732], [7.875, 1.895, 9.454], [1.778, 10.895, 3.882], [8.627, 6.816, 6.669], [5.87, 4.745, 4.207], [9.955, 6.194, 9.133], [8.012, 7.641, 9.67], [10.61, 3.781, 6.754], [0.862, 0.434, 10.114], [6.514, 7.456, 2.861], [10.913, 9.272, 4.891], [2.564, 2.817, 9.969], [5.103, 0.972, 10.703], [8.064, 9.664, 4.657], [7.305, 2.222, 0.985], [10.069, 9.812, 2.23], [2.799, 5.24, 3.222], [1.553, 9.873, 1.297], [4.338, 6.858, 5.1], [0.89, 7.482, 2.763], [2.31, 9.449, 6.959], [7.344, 10.289, 9.844], [10.506, 9.284, 7.439], [0.738, 7.011, 5.952], [3.363, 3.744, 7.418], [6.88, 1.657, 3.474], [3.415, 3.28, 4.865], [0.688, 0.743, 6.252], [1.146, 2.723, 4.459], [7.368, 5.062, 10.468], [3.269, 1.175, 7.291], [1.143, 4.048, 1.408], [0.526, 6.78, 0.258]]}}, "run_times": ["melt and quench on the learned potential PET-MAD-S 1.6 (with VASP's single points, to correct its pressure), 6 runs (101 atoms): 3,964 to 4,861 s each on 4 vCPUs (AMD EPYC, Intel Xeon).", "r²SCAN+rVV10 relaxation in VASP, 6 runs (101 atoms): 331 to 959 s each on 16 vCPUs (AMD EPYC, Intel Xeon).", "r²SCAN response to a field in VASP, 4 runs (101 atoms): 1,119 to 2,871 s each on 16 vCPUs (AMD EPYC, Intel Xeon).", "r²SCAN+rVV10 force constants in VASP, 4 runs (101 atoms): 539 to 1,610 s each on 16 vCPUs (AMD EPYC).", "r²SCAN+rVV10 elastic constants in VASP, 6 runs (101 atoms): 1,053 to 2,061 s each on 16 vCPUs (AMD EPYC, Intel Xeon).", "HSE06 levels in VASP, 4 runs (101 atoms): 282 to 445 s each on 16 vCPUs (AMD EPYC).", "r²SCAN optical spectrum in VASP, 4 runs (101 atoms): 368 to 1,267 s each on 16 vCPUs (AMD EPYC, Intel Xeon)."]}